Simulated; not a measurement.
{"material": "amorphous SiO₂/largely crystalline HfO₂ with an oxide layer of 75% Zr and 25% Mg", "family": "dipole layers between amorphous silica and largely crystalline hafnia", "design": {"dopant": "Mg", "codopant": "Zr", "share": 75}, "added_cations_1e14_per_cm2": {"Mg": 1.81, "Zr": 5.44}, "method": "Learned potentials made this structure. NEP89 quenched the two films, and PET-MAD relaxed them, and then, with every mass set to 25 u, melted the middle of the stack at 5000 K, held it at 3200 K for 4.5 ps, cooled it to 1400 K in 9 ps and then to 100 K, and relaxed it. r²SCAN at 500 eV (PAW, Γ point, dipole correction) then relaxed it for up to 12 steps, towards 0.12 eV/Å. Atoms tagged 0 stayed where the potentials put them, and those tagged 2 moved as one body. The undoped stacks' and crystalline oxides' values were calculated beforehand in the DFT code, with the same PAW files. A threshold shift is the vacuum step of a blank, which is the same stack with a layer of HfO₂, less this stack's.", "check_against_measurements": "This method missed its check: for six elements, differences between mean shifts were 0.32 V off, where 0.25 was allowed and predicting no change gives 0.44. That supports a large change's direction, and not its size. The other quantities are unchecked. No measured shift was compared for Zr.", "limits": "There is no silicon channel, gate metal or fixed charge, and the layer was put at the interface by hand. The potentials have no explicit long-range electrostatics. PET-MAD's energies favour large dipoles more than r²SCAN's do, so it probably exaggerates differences between layers. The slab's free faces can set its gap. The melt's height is fixed by an assumed volume for each oxide, which the added thickness mostly repeats.", "note": "This is one small glass. Its step scatters from glass to glass by 0.6 to 1.2 V, depending on the layer, so only the mean of many is a prediction. A state's shares are as the DFT code divides it among the atoms, and another division would give other shares.", "zero_of_the_shifts": "The blank only adds HfO₂ to HfO₂, which should shift nothing, yet its vacuum step lies 0.26 ± 0.05 V from that of the stack with no layer, for an unknown cause. So the zero of these shifts is unsure by about that much, and those from the blank were mostly more negative than the measured ones. This layer's mean shift is negative from the blank and positive from the stack with no layer, so the calculation doesn't show which way it moves a threshold.", "threshold_shift_of_all_cells_V": {"mean": -0.092, "standard_error": 0.061, "cells": 128, "mean_from_the_stack_with_no_layer": 0.173}, "r2SCAN": {"vacuum_step_hafnia_less_silica_eV": -0.794, "slab_gap_eV": 4.161, "highest_filled_state_shares": {"O": 0.94, "Si": 0.01, "Hf": 0.05, "Zr": 0.0, "Mg": 0.0}, "lowest_empty_state_shares": {"O": 0.44, "Si": 0.04, "Hf": 0.03, "Zr": 0.46, "Mg": 0.03}, "threshold_shift_V": -0.589, "largest_force_left_eV_per_angstrom": 0.111, "dopants": {"Mg": {"effective_coordination_number": 3.96, "oxygen_bond_angstrom": 2.027, "share_of_its_oxygens_on_Si": 0.38, "share_of_its_oxygens_on_Hf": 0.62}, "Zr": {"effective_coordination_number": 5.3, "oxygen_bond_angstrom": 2.074, "share_of_its_oxygens_on_Si": 0.33, "share_of_its_oxygens_on_Hf": 0.5}}, "Si_O_Si_bridges": 41, "oxygens_on_one_Si": 14, "O_O_bonds": 0}, "structure_from_the_learned_potentials": {"cell_angstrom": [10.5, 10.5, 29.0], "elements": "O O O O O O O O Si O Si O O O Si O Si O O Si O Si O O Si Si Si O O O Si O O O Si O Si O O O Si O O O O O O O O Si Si Si Si O Si O O O O Si O O Si O Si O Si O O O Si Si Hf O O Hf Hf O O O O Hf O O O O O Hf O Hf O O O O Hf O O Hf O Hf O Hf O O O O O O Hf O O O O Hf Hf Hf O Hf O O Hf O O O Hf O Hf O O O Hf Hf O O Hf O Hf O O O Hf O Hf O O O O O Zr O Zr Zr Zr O O Zr Mg O Mg O Zr O O O O O", "tags": "0010101011011011001010000001111001010101011010001010001011110011101010112121222212122121111211212112121222112222121121221121221221221121111212111111111111111111111111", "positions_angstrom": [[5.346, 7.885, 5.582], [6.791, 5.822, 5.983], [7.269, 10.185, 10.606], [0.037, 2.566, 6.798], [3.312, 0.619, 15.292], [3.437, 4.273, 8.217], [7.872, 8.104, 12.147], [1.665, 0.792, 5.83], [6.876, 9.57, 15.691], [7.597, 2.144, 10.315], [1.586, 2.216, 6.592], [7.146, 4.705, 9.885], [1.485, 9.687, 10.392], [2.336, 8.826, 7.328], [8.036, 0.702, 9.628], [1.724, 3.56, 9.946], [7.77, 0.373, 6.431], [4.191, 5.452, 5.958], [8.199, 4.057, 12.174], [1.474, 7.513, 7.805], [5.725, 3.454, 11.825], [8.383, 5.905, 6.252], [7.542, 0.557, 8.026], [5.347, 9.317, 7.778], [9.937, 8.491, 6.042], [5.214, 8.133, 8.893], [2.143, 9.734, 5.967], [5.573, 9.49, 14.753], [4.519, 1.225, 12.446], [3.849, 8.431, 9.768], [0.355, 0.196, 11.011], [5.153, 6.782, 7.978], [8.458, 3.424, 8.117], [3.002, 3.32, 12.21], [2.932, 2.97, 9.032], [1.185, 1.54, 11.403], [5.375, 6.476, 6.381], [2.522, 9.006, 14.089], [8.534, 5.994, 7.877], [5.354, 9.091, 12.14], [9.028, 3.075, 6.619], [9.928, 8.09, 14.029], [9.681, 4.91, 10.107], [8.937, 9.77, 6.132], [2.212, 7.596, 11.807], [9.098, 7.178, 5.505], [3.725, 9.862, 5.526], [1.899, 6.135, 7.025], [9.655, 0.496, 9.899], [8.52, 4.809, 8.988], [6.68, 8.837, 11.293], [2.922, 4.879, 6.786], [5.168, 9.394, 6.15], [10.449, 7.977, 7.497], [9.843, 3.069, 15.805], [0.84, 8.941, 5.263], [6.39, 7.92, 9.965], [0.405, 3.934, 12.224], [10.292, 10.225, 12.445], [1.563, 3.092, 11.481], [6.382, 10.398, 5.717], [2.355, 1.893, 7.978], [2.341, 8.283, 10.367], [4.091, 2.382, 10.016], [7.108, 3.515, 10.978], [8.192, 1.866, 5.923], [4.331, 2.565, 11.633], [2.261, 3.598, 5.994], [1.598, 7.245, 9.367], [8.988, 4.465, 5.768], [9.656, 4.794, 11.72], [8.748, 7.299, 13.228], [3.973, 2.394, 23.312], [9.545, 9.303, 18.01], [2.684, 4.147, 23.682], [5.264, 7.756, 17.896], [1.307, 4.146, 22.212], [0.185, 9.396, 21.915], [7.965, 5.889, 21.721], [7.959, 9.391, 21.721], [6.712, 5.998, 18.029], [3.969, 9.394, 23.312], [9.389, 6.093, 17.602], [5.438, 5.895, 21.914], [5.123, 7.644, 23.733], [1.569, 4.107, 20.017], [2.711, 9.394, 21.729], [7.798, 6.071, 16.293], [8.778, 4.242, 15.443], [0.44, 4.024, 18.245], [6.908, 4.214, 20.158], [7.929, 7.643, 23.673], [6.809, 0.776, 20.057], [6.65, 0.338, 16.635], [1.306, 7.647, 22.214], [9.362, 7.543, 19.758], [2.678, 0.644, 23.683], [2.969, 9.452, 19.652], [1.546, 7.586, 19.979], [3.975, 5.894, 23.31], [9.343, 4.121, 19.432], [6.558, 4.145, 22.207], [4.102, 0.637, 19.895], [10.37, 7.647, 23.737], [5.125, 4.144, 23.734], [2.681, 7.647, 23.685], [1.493, 0.592, 20.015], [1.6, 9.396, 18.127], [9.218, 9.394, 23.305], [2.715, 5.898, 21.728], [0.187, 2.396, 21.916], [5.434, 9.396, 21.917], [6.465, 9.283, 18.585], [9.22, 2.395, 23.305], [5.622, 0.705, 18.321], [0.213, 0.56, 18.2], [5.121, 0.645, 23.736], [2.998, 2.332, 19.608], [7.928, 0.647, 23.67], [10.368, 0.645, 23.734], [0.27, 7.645, 18.259], [6.962, 8.026, 16.357], [7.931, 4.147, 23.682], [6.893, 7.538, 20.164], [6.551, 0.646, 22.204], [7.962, 2.403, 21.721], [8.144, 9.3, 19.618], [0.19, 5.897, 21.921], [10.372, 4.143, 23.736], [1.279, 7.624, 16.199], [1.304, 0.646, 22.212], [9.219, 5.893, 23.307], [1.59, 2.268, 18.088], [3.928, 7.687, 16.251], [6.554, 7.646, 22.204], [4.083, 4.068, 19.532], [3.004, 5.851, 19.628], [4.168, 2.135, 17.784], [4.2, 5.906, 17.899], [2.713, 2.392, 21.73], [8.047, 5.917, 19.625], [5.435, 2.396, 21.916], [8.001, 2.517, 19.581], [1.587, 5.773, 18.055], [8.181, 9.879, 14.798], [0.686, 0.05, 16.073], [9.615, 2.396, 17.346], [7.817, 6.375, 14.175], [9.982, 10.457, 14.438], [9.25, 0.805, 19.528], [2.611, 9.412, 16.228], [5.182, 4.056, 17.542], [2.745, 6.0, 16.217], [2.302, 5.892, 14.273], [4.082, 7.7, 19.607], [1.397, 7.422, 13.598], [2.775, 2.32, 16.269], [3.604, 4.1, 16.227], [7.34, 4.39, 14.112], [6.31, 4.739, 15.83], [4.239, 10.094, 13.543], [9.776, 1.948, 14.642], [4.107, 9.656, 17.782], [0.782, 3.804, 16.129], [9.777, 6.24, 12.425], [6.64, 2.592, 18.114]]}, "structure_after_r2SCAN": {"cell_angstrom": [10.5, 10.5, 29.0], "elements": "O O O O O O O O Si O Si O O O Si O Si O O Si O Si O O Si Si Si O O O Si O O O Si O Si O O O Si O O O O O O O O Si Si Si Si O Si O O O O Si O O Si O Si O Si O O O Si Si Hf O O Hf Hf O O O O Hf O O O O O Hf O Hf O O O O Hf O O Hf O Hf O Hf O O O O O O Hf O O O O Hf Hf Hf O Hf O O Hf O O O Hf O Hf O O O Hf Hf O O Hf O Hf O O O Hf O Hf O O O O O Zr O Zr Zr Zr O O Zr Mg O Mg O Zr O O O O O", "tags": "0010101011011011001010000001111001010101011010001010001011110011101010112121222212122121111211212112121222112222121121221121221221221121111212111111111111111111111111", "positions_angstrom": [[5.346, 7.885, 5.582], [6.791, 5.822, 5.983], [7.436, 10.143, 10.59], [0.037, 2.566, 6.798], [3.459, 0.477, 15.219], [3.437, 4.273, 8.217], [7.925, 8.034, 12.097], [1.665, 0.792, 5.83], [6.961, 9.407, 15.529], [7.575, 2.124, 10.282], [1.586, 2.216, 6.592], [7.154, 4.715, 9.886], [1.515, 9.682, 10.287], [2.336, 8.826, 7.328], [8.094, 0.711, 9.601], [1.723, 3.531, 9.955], [7.77, 0.373, 6.431], [4.191, 5.452, 5.958], [8.241, 3.991, 12.125], [1.474, 7.513, 7.805], [5.744, 3.452, 11.804], [8.383, 5.905, 6.252], [7.542, 0.557, 8.026], [5.347, 9.317, 7.778], [9.937, 8.491, 6.042], [5.214, 8.133, 8.893], [2.143, 9.734, 5.967], [5.647, 9.294, 14.615], [4.576, 1.217, 12.432], [3.863, 8.402, 9.769], [0.406, 0.185, 10.941], [5.153, 6.782, 7.978], [8.458, 3.424, 8.117], [3.032, 3.304, 12.208], [2.932, 2.97, 9.032], [1.272, 1.481, 11.419], [5.375, 6.476, 6.381], [2.634, 8.908, 14.003], [8.534, 5.994, 7.877], [5.436, 9.106, 12.014], [9.028, 3.075, 6.619], [10.001, 7.999, 13.969], [9.715, 4.841, 10.066], [8.937, 9.77, 6.132], [2.202, 7.607, 11.787], [9.098, 7.178, 5.505], [3.725, 9.862, 5.526], [1.899, 6.135, 7.025], [9.727, 0.586, 9.838], [8.52, 4.809, 8.988], [6.781, 8.808, 11.224], [2.922, 4.879, 6.786], [5.168, 9.394, 6.15], [10.449, 7.977, 7.497], [9.991, 2.958, 15.667], [0.84, 8.941, 5.263], [6.452, 7.924, 9.891], [0.419, 3.86, 12.224], [10.321, 10.128, 12.33], [1.598, 3.044, 11.488], [6.382, 10.398, 5.717], [2.355, 1.893, 7.978], [2.348, 8.268, 10.347], [4.099, 2.378, 10.006], [7.116, 3.498, 10.95], [8.192, 1.866, 5.923], [4.357, 2.552, 11.622], [2.261, 3.598, 5.994], [1.606, 7.224, 9.357], [8.988, 4.465, 5.768], [9.696, 4.724, 11.676], [8.82, 7.225, 13.157], [4.181, 2.216, 23.168], [9.706, 9.132, 17.875], [2.892, 3.97, 23.538], [5.43, 7.587, 17.758], [1.516, 3.968, 22.068], [0.394, 9.219, 21.772], [8.174, 5.712, 21.578], [8.168, 9.213, 21.577], [6.888, 5.857, 17.907], [4.178, 9.216, 23.169], [9.561, 5.929, 17.467], [5.647, 5.717, 21.771], [5.332, 7.466, 23.59], [1.755, 3.936, 19.868], [2.92, 9.217, 21.586], [7.952, 5.915, 16.178], [8.914, 4.12, 15.305], [0.612, 3.874, 18.112], [7.09, 4.047, 20.004], [8.138, 7.465, 23.53], [7.01, 0.596, 19.916], [6.731, 0.172, 16.473], [1.515, 7.469, 22.07], [9.56, 7.373, 19.629], [2.887, 0.467, 23.54], [3.153, 9.28, 19.512], [1.739, 7.414, 19.84], [4.184, 5.716, 23.166], [9.525, 3.952, 19.295], [6.767, 3.968, 22.063], [4.286, 0.464, 19.776], [10.578, 7.469, 23.594], [5.334, 3.967, 23.591], [2.89, 7.47, 23.542], [1.685, 0.422, 19.86], [1.759, 9.207, 17.99], [9.426, 9.216, 23.161], [2.924, 5.72, 21.585], [0.396, 2.219, 21.772], [5.642, 9.219, 21.773], [6.64, 9.116, 18.45], [9.428, 2.218, 23.162], [5.789, 0.533, 18.198], [0.388, 0.396, 18.053], [5.33, 0.468, 23.593], [3.174, 2.158, 19.467], [8.137, 0.469, 23.526], [10.577, 0.468, 23.59], [0.436, 7.476, 18.136], [7.092, 7.881, 16.21], [8.14, 3.97, 23.539], [7.089, 7.37, 20.021], [6.76, 0.468, 22.061], [8.17, 2.226, 21.578], [8.321, 9.135, 19.475], [0.399, 5.72, 21.777], [10.581, 3.966, 23.592], [1.422, 7.453, 15.996], [1.513, 0.468, 22.068], [9.428, 5.716, 23.164], [1.753, 2.107, 17.935], [4.058, 7.52, 16.136], [6.762, 7.468, 22.06], [4.26, 3.896, 19.396], [3.191, 5.687, 19.485], [4.334, 1.964, 17.665], [4.376, 5.736, 17.76], [2.922, 2.214, 21.586], [8.233, 5.748, 19.488], [5.644, 2.219, 21.773], [8.18, 2.349, 19.441], [1.758, 5.627, 17.916], [8.257, 9.774, 14.644], [0.813, -0.111, 15.948], [9.773, 2.26, 17.192], [7.907, 6.264, 14.08], [10.076, 10.343, 14.328], [9.436, 0.65, 19.369], [2.765, 9.25, 16.113], [5.35, 3.877, 17.435], [2.914, 5.807, 16.076], [2.487, 5.772, 14.135], [4.266, 7.529, 19.474], [1.484, 7.31, 13.613], [2.938, 2.158, 16.162], [3.764, 3.926, 16.107], [7.408, 4.258, 14.024], [6.445, 4.591, 15.737], [4.315, 10.019, 13.449], [9.934, 1.836, 14.505], [4.272, 9.49, 17.663], [0.921, 3.707, 15.995], [9.826, 6.184, 12.33], [6.812, 2.41, 17.982]]}, "run_times": ["melt and quench of 2 cells with the learned potential PET-MAD, 64 runs (166 atoms): 2,265 to 5,915 s each on 4 vCPUs (AMD EPYC, Intel Xeon).", "r²SCAN relaxation, 128 runs (166 atoms): 116 to 1,186 s each on 16 vCPUs (AMD EPYC, Intel Xeon).", "HSE06 single point, 4 runs (166 atoms): 663 to 795 s each on 16 vCPUs (AMD EPYC, Intel Xeon)."]}